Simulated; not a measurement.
{"material": "amorphous Sc₀.₇Zr₀.₃O₁.₆₅ on 4H-SiC", "family": "amorphous insulators on GaN and silicon carbide", "design": {"channel": "4H-SiC", "host": "Sc", "guest": "Zr", "share": 0.3, "nitrogen": 0}, "what": "one periodic stack of amorphous Sc₀.₇Zr₀.₃O₁.₆₅ and 4H-SiC(0001), with two interfaces", "formula": "Sc26Zr11C120H24O73Si120", "method": "Quenched from the melt with the learned potential PET-MAD, and partly relaxed in r²SCAN with the channel's inner planes held. The barriers use this stack's line-up, HSE06 edges for the channel, and dielectric-dependent PBE0 edges for the vibrating glass. The channel is two mirrored halves, whose backs are capped with hydrogen and face each other across a gap.", "check_against_measurements": {"summary": "Barriers for holes were compared with 18 photoemission values from three groups, mostly of simple oxides on GaN. A change of insulator within one group's values was 0.63 eV off, against 1.03 eV for predicting no change, but among the metal oxides alone it was hardly better than predicting no change. Barriers for electrons failed the same check (1.6 eV off, no better than no change), and oxynitrides, the interface's own dipole and the other properties are unchecked.", "properties": {"barrier for holes": {"bar": "missed, with an error in a change of 0.63 eV, where 0.5 was allowed and predicting no change gives 1.03", "least_change_taken_as_resolved": "0.65 eV"}}, "failed": {"barrier for electrons": "an error in a change of 1.63 eV, against a bar of 0.50 and 1.60 for predicting no change"}}, "known_limit": "Against 12 measured cases on GaN and SiC, ten of this method's conduction edges were within about 0.8 eV, as often high as low. MgO's was about 3 eV too low, and that of an oxide of Al and Ti 1.5 eV too high. So a change in the barrier for electrons between insulators was no better than predicting none.", "caveats": ["By our own rule, a cell is partly crystallised if its cations' strongest Bragg peak is over half a perfect crystal's. Glassy ones have 0.15 to 0.4 of it, and some lie between.", "The hybrid's gaps of these glasses can miss those of real films by about 2 eV either way. Silica's is 9.9 eV against a measured 8.9 (Afanas'ev and Stesmans, 2000), and MgO's barriers on GaN are 2.3 eV for holes and 0.1 for electrons, against a measured 1.2 and 2.8 (Supardan and colleagues, 2019)."], "quench_ps": 13.8, "partly_crystallised": false, "strongest_bragg_peak_of_the_cations": 0.279, "barriers_ev": {"electrons": 0.523, "holes": 2.163}, "r2scan_gap_at_one_k_point_ev": 2.93, "largest_force_left_ev_angstrom": 0.066, "structure_from_learned_potential": {"lattice_angstrom": [[9.228, 5.328, 0.0], [-9.228, 5.328, 0.0], [0.0, 0.0, 43.798]], "sites_fractional": [["Si", 0.0014, 0.5046, 0.6262], ["Si", 0.1668, 0.8366, 0.625], ["Si", 0.0008, 0.0034, 0.6247], ["Si", 0.1653, 0.3354, 0.6257], ["Si", 0.3352, 0.6705, 0.6267], ["Si", 0.3324, 0.1713, 0.6253], ["Si", 0.4966, 0.5002, 0.6268], ["Si", 0.67, 0.8392, 0.625], ["Si", 0.499, 0.0033, 0.6262], ["Si", 0.6658, 0.336, 0.6278], ["Si", 0.8345, 0.6705, 0.6264], ["Si", 0.8349, 0.1729, 0.6263], ["C", 0.1681, 0.67, 0.6117], ["C", 0.3332, 0.0036, 0.6115], ["C", 0.1667, 0.1702, 0.611], ["C", 0.3328, 0.5022, 0.6119], ["C", 0.5015, 0.8374, 0.6117], ["C", 0.501, 0.3365, 0.6119], ["C", 0.6659, 0.6679, 0.6124], ["C", 0.835, 0.0058, 0.6111], ["C", 0.6663, 0.1702, 0.6122], ["C", 0.8328, 0.5025, 0.6126], ["C", 0.9993, 0.8348, 0.6111], ["C", 0.0009, 0.3379, 0.6115], ["Si", 0.167, 0.667, 0.5684], ["Si", 0.3333, 0.0007, 0.5683], ["Si", 0.1667, 0.1673, 0.568], ["Si", 0.3333, 0.5003, 0.5686], ["Si", 0.5003, 0.8342, 0.5685], ["Si", 0.5005, 0.334, 0.5686], ["Si", 0.6663, 0.6664, 0.5686], ["Si", 0.8334, 0.0013, 0.5682], ["Si", 0.6665, 0.1674, 0.5688], ["Si", 0.833, 0.5002, 0.5688], ["Si", 0.9995, 0.833, 0.5681], ["Si", 0.0002, 0.3342, 0.5684], ["C", 0.1667, 0.5, 0.554], ["C", 0.3333, 0.8333, 0.554], ["C", 0.1667, 1.0, 0.554], ["C", 0.3333, 0.3333, 0.554], ["C", 0.5, 0.6667, 0.554], ["C", 0.5, 0.1667, 0.554], ["C", 0.6667, 0.5, 0.554], ["C", 0.8333, 0.8333, 0.554], ["C", 0.6667, 1.0, 0.554], ["C", 0.8333, 0.3333, 0.554], ["C", 0.0, 0.6667, 0.554], ["C", 0.0, 0.1667, 0.554], ["Si", 0.1667, 0.5, 0.5107], ["Si", 0.3333, 0.8333, 0.5107], ["Si", 0.1667, 1.0, 0.5107], ["Si", 0.3333, 0.3333, 0.5107], ["Si", 0.5, 0.6667, 0.5107], ["Si", 0.5, 0.1667, 0.5107], ["Si", 0.6667, 0.5, 0.5107], ["Si", 0.8333, 0.8333, 0.5107], ["Si", 0.6667, 1.0, 0.5107], ["Si", 0.8333, 0.3333, 0.5107], ["Si", 0.0, 0.6667, 0.5107], ["Si", 0.0, 0.1667, 0.5107], ["C", 0.1667, 0.6667, 0.4963], ["C", 0.3333, 0.0, 0.4963], ["C", 0.1667, 0.1667, 0.4963], ["C", 0.3333, 0.5, 0.4963], ["C", 0.5, 0.8333, 0.4963], ["C", 0.5, 0.3333, 0.4963], ["C", 0.6667, 0.6667, 0.4963], ["C", 0.8333, 0.0, 0.4963], ["C", 0.6667, 0.1667, 0.4963], ["C", 0.8333, 0.5, 0.4963], ["C", 0.0, 0.8333, 0.4963], ["C", 0.0, 0.3333, 0.4963], ["Si", 0.1667, 0.6667, 0.4532], ["Si", 0.3333, 0.0, 0.4532], ["Si", 0.1667, 0.1667, 0.4532], ["Si", 0.3333, 0.5, 0.4532], ["Si", 0.5, 0.8333, 0.4532], ["Si", 0.5, 0.3333, 0.4532], ["Si", 0.6667, 0.6667, 0.4532], ["Si", 0.8333, 0.0, 0.4532], ["Si", 0.6667, 0.1667, 0.4532], ["Si", 0.8333, 0.5, 0.4532], ["Si", 0.0, 0.8333, 0.4532], ["Si", 0.0, 0.3333, 0.4532], ["C", 1.0, 0.5, 0.439], ["C", 0.1667, 0.8333, 0.439], ["C", 0.0, 0.0, 0.439], ["C", 0.1667, 0.3333, 0.439], ["C", 0.3333, 0.6667, 0.439], ["C", 0.3333, 0.1667, 0.439], ["C", 0.5, 0.5, 0.439], ["C", 0.6667, 0.8333, 0.439], ["C", 0.5, 1.0, 0.439], ["C", 0.6667, 0.3333, 0.439], ["C", 0.8333, 0.6667, 0.439], ["C", 0.8333, 0.1667, 0.439], ["Si", 1.0, 0.5, 0.3957], ["Si", 0.1667, 0.8333, 0.3957], ["Si", 0.0, 0.0, 0.3957], ["Si", 0.1667, 0.3333, 0.3957], ["Si", 0.3333, 0.6667, 0.3957], ["Si", 0.3333, 0.1667, 0.3957], ["Si", 0.5, 0.5, 0.3957], ["Si", 0.6667, 0.8333, 0.3957], ["Si", 0.5, 1.0, 0.3957], ["Si", 0.6667, 0.3333, 0.3957], ["Si", 0.8333, 0.6667, 0.3957], ["Si", 0.8333, 0.1667, 0.3957], ["C", 0.1667, 0.6667, 0.3813], ["C", 0.3333, 0.0, 0.3813], ["C", 0.1667, 0.1667, 0.3813], ["C", 0.3333, 0.5, 0.3813], ["C", 0.5, 0.8333, 0.3813], ["C", 0.5, 0.3333, 0.3813], ["C", 0.6667, 0.6667, 0.3813], ["C", 0.8333, 0.0, 0.3813], ["C", 0.6667, 0.1667, 0.3813], ["C", 0.8333, 0.5, 0.3813], ["C", 0.0, 0.8333, 0.3813], ["C", 0.0, 0.3333, 0.3813], ["H", 0.1667, 0.6667, 0.3569], ["H", 0.3333, 0.0, 0.3569], ["H", 0.1667, 0.1667, 0.3569], ["H", 0.3333, 0.5, 0.3569], ["H", 0.5, 0.8333, 0.3569], ["H", 0.5, 0.3333, 0.3569], ["H", 0.6667, 0.6667, 0.3569], ["H", 0.8333, 0.0, 0.3569], ["H", 0.6667, 0.1667, 0.3569], ["H", 0.8333, 0.5, 0.3569], ["H", 0.0, 0.8333, 0.3569], ["H", 0.0, 0.3333, 0.3569], ["Si", 0.0011, 0.5012, 0.0003], ["Si", 0.17, 0.837, 0.9995], ["Si", 0.0028, 0.0013, 0.0004], ["Si", 0.1688, 0.3366, 0.9995], ["Si", 0.3402, 0.6722, 0.9999], ["Si", 0.3373, 0.171, 0.9993], ["Si", 0.5033, 0.5032, 0.999], ["Si", 0.669, 0.8376, 0.9998], ["Si", 0.5015, 0.0029, 0.9991], ["Si", 0.6686, 0.3376, 0.999], ["Si", 0.8369, 0.6699, 0.9995], ["Si", 0.8339, 0.1692, 0.9998], ["C", 0.1696, 0.6694, 0.0135], ["C", 0.3351, 0.0028, 0.0138], ["C", 0.1696, 0.1691, 0.0139], ["C", 0.3367, 0.5032, 0.0135], ["C", 0.5038, 0.8383, 0.0145], ["C", 0.5024, 0.3367, 0.0139], ["C", 0.6699, 0.67, 0.0136], ["C", 0.8359, 0.0025, 0.0142], ["C", 0.6671, 0.1698, 0.0135], ["C", 0.8352, 0.503, 0.0139], ["C", 0.0027, 0.8346, 0.014], ["C", 0.0015, 0.3358, 0.0144], ["Si", 0.167, 0.667, 0.0572], ["Si", 0.3337, 0.0005, 0.0572], ["Si", 0.1673, 0.1671, 0.0572], ["Si", 0.3339, 0.5005, 0.0571], ["Si", 0.5007, 0.8344, 0.0574], ["Si", 0.5002, 0.3338, 0.0572], ["Si", 0.6671, 0.6672, 0.0571], ["Si", 0.8337, 0.0004, 0.0574], ["Si", 0.6666, 0.1673, 0.057], ["Si", 0.8333, 0.5004, 0.0573], ["Si", 0.0004, 0.8334, 0.0574], ["Si", 0.0002, 0.3337, 0.0574], ["C", 0.1667, 0.5, 0.0717], ["C", 0.3333, 0.8333, 0.0717], ["C", 0.1667, 1.0, 0.0717], ["C", 0.3333, 0.3333, 0.0717], ["C", 0.5, 0.6667, 0.0717], ["C", 0.5, 0.1667, 0.0717], ["C", 0.6667, 0.5, 0.0717], ["C", 0.8333, 0.8333, 0.0717], ["C", 0.6667, 1.0, 0.0717], ["C", 0.8333, 0.3333, 0.0717], ["C", 0.0, 0.6667, 0.0717], ["C", 0.0, 0.1667, 0.0717], ["Si", 0.1667, 0.5, 0.115], ["Si", 0.3333, 0.8333, 0.115], ["Si", 0.1667, 1.0, 0.115], ["Si", 0.3333, 0.3333, 0.115], ["Si", 0.5, 0.6667, 0.115], ["Si", 0.5, 0.1667, 0.115], ["Si", 0.6667, 0.5, 0.115], ["Si", 0.8333, 0.8333, 0.115], ["Si", 0.6667, 1.0, 0.115], ["Si", 0.8333, 0.3333, 0.115], ["Si", 0.0, 0.6667, 0.115], ["Si", 0.0, 0.1667, 0.115], ["C", 0.1667, 0.6667, 0.1294], ["C", 0.3333, 0.0, 0.1294], ["C", 0.1667, 0.1667, 0.1294], ["C", 0.3333, 0.5, 0.1294], ["C", 0.5, 0.8333, 0.1294], ["C", 0.5, 0.3333, 0.1294], ["C", 0.6667, 0.6667, 0.1294], ["C", 0.8333, 0.0, 0.1294], ["C", 0.6667, 0.1667, 0.1294], ["C", 0.8333, 0.5, 0.1294], ["C", 0.0, 0.8333, 0.1294], ["C", 0.0, 0.3333, 0.1294], ["Si", 0.1667, 0.6667, 0.1725], ["Si", 0.3333, 0.0, 0.1725], ["Si", 0.1667, 0.1667, 0.1725], ["Si", 0.3333, 0.5, 0.1725], ["Si", 0.5, 0.8333, 0.1725], ["Si", 0.5, 0.3333, 0.1725], ["Si", 0.6667, 0.6667, 0.1725], ["Si", 0.8333, 0.0, 0.1725], ["Si", 0.6667, 0.1667, 0.1725], ["Si", 0.8333, 0.5, 0.1725], ["Si", 0.0, 0.8333, 0.1725], ["Si", 0.0, 0.3333, 0.1725], ["C", 1.0, 0.5, 0.1867], ["C", 0.1667, 0.8333, 0.1867], ["C", 0.0, 0.0, 0.1867], ["C", 0.1667, 0.3333, 0.1867], ["C", 0.3333, 0.6667, 0.1867], ["C", 0.3333, 0.1667, 0.1867], ["C", 0.5, 0.5, 0.1867], ["C", 0.6667, 0.8333, 0.1867], ["C", 0.5, 1.0, 0.1867], ["C", 0.6667, 0.3333, 0.1867], ["C", 0.8333, 0.6667, 0.1867], ["C", 0.8333, 0.1667, 0.1867], ["Si", 1.0, 0.5, 0.2299], ["Si", 0.1667, 0.8333, 0.2299], ["Si", 0.0, 0.0, 0.2299], ["Si", 0.1667, 0.3333, 0.2299], ["Si", 0.3333, 0.6667, 0.2299], ["Si", 0.3333, 0.1667, 0.2299], ["Si", 0.5, 0.5, 0.2299], ["Si", 0.6667, 0.8333, 0.2299], ["Si", 0.5, 1.0, 0.2299], ["Si", 0.6667, 0.3333, 0.2299], ["Si", 0.8333, 0.6667, 0.2299], ["Si", 0.8333, 0.1667, 0.2299], ["C", 0.1667, 0.6667, 0.2443], ["C", 0.3333, 0.0, 0.2443], ["C", 0.1667, 0.1667, 0.2443], ["C", 0.3333, 0.5, 0.2443], ["C", 0.5, 0.8333, 0.2443], ["C", 0.5, 0.3333, 0.2443], ["C", 0.6667, 0.6667, 0.2443], ["C", 0.8333, 0.0, 0.2443], ["C", 0.6667, 0.1667, 0.2443], ["C", 0.8333, 0.5, 0.2443], ["C", 0.0, 0.8333, 0.2443], ["C", 0.0, 0.3333, 0.2443], ["H", 0.1667, 0.6667, 0.2688], ["H", 0.3333, 0.0, 0.2688], ["H", 0.1667, 0.1667, 0.2688], ["H", 0.3333, 0.5, 0.2688], ["H", 0.5, 0.8333, 0.2688], ["H", 0.5, 0.3333, 0.2688], ["H", 0.6667, 0.6667, 0.2688], ["H", 0.8333, 0.0, 0.2688], ["H", 0.6667, 0.1667, 0.2688], ["H", 0.8333, 0.5, 0.2688], ["H", 0.0, 0.8333, 0.2688], ["H", 0.0, 0.3333, 0.2688], ["Zr", 0.998, 0.1944, 0.8129], ["Sc", 0.9964, 0.1671, 0.9423], ["O", 0.6628, 0.3382, 0.6658], ["O", 0.4968, 0.1772, 0.9062], ["O", 0.6615, 0.8345, 0.9621], ["O", 0.7077, 0.8613, 0.8364], ["O", 0.9453, 0.0258, 0.7824], ["O", 0.3464, 0.6771, 0.6636], ["Zr", 0.0572, 0.6869, 0.6972], ["O", 0.4975, 0.5153, 0.8453], ["O", 0.9999, 0.038, 0.844], ["Sc", 0.6375, 0.1703, 0.8772], ["O", 0.3995, 0.6094, 0.7882], ["Sc", 0.6664, 0.1588, 0.6928], ["O", 0.6263, 0.8877, 0.7733], ["O", 0.1717, 0.0161, 0.9072], ["Sc", 0.8119, 0.9706, 0.8753], ["O", 0.0076, 0.8063, 0.7829], ["O", 0.3967, 0.6937, 0.7336], ["O", 0.5434, 0.0337, 0.8353], ["O", 0.3513, 0.1754, 0.9616], ["O", 0.3481, 0.838, 0.7894], ["Sc", 0.3394, 0.4313, 0.8113], ["O", 0.7514, 0.4251, 0.7876], ["O", 0.0605, 0.5573, 0.8488], ["O", 0.621, 0.9652, 0.7169], ["O", 0.4945, 0.9983, 0.9615], ["Sc", 0.4345, 0.2274, 0.7556], ["O", 0.1666, 0.8399, 0.6627], ["O", 0.4936, 0.0082, 0.6639], ["Sc", 0.5151, 0.8318, 0.8185], ["O", 0.5239, 0.6938, 0.9086], ["O", 0.0888, 0.5443, 0.7197], ["O", 0.6716, 0.5092, 0.9123], ["O", 0.0068, 0.5126, 0.6639], ["O", 0.1884, 0.3776, 0.7232], ["O", 0.1522, 0.3554, 0.786], ["O", 0.1591, 0.3288, 0.9625], ["Zr", 0.8332, 0.4858, 0.9297], ["Zr", 0.8712, 0.6005, 0.7618], ["Sc", 0.696, 0.2229, 0.8079], ["O", 0.8376, 0.6759, 0.6649], ["O", 0.3381, 0.3443, 0.8992], ["Zr", 0.2031, 0.5352, 0.7566], ["O", 0.6822, 0.8445, 0.6626], ["Sc", 0.5366, 0.8761, 0.9306], ["O", 0.7207, 0.6621, 0.7809], ["O", 0.5292, 0.1227, 0.7783], ["O", 0.2537, 0.8452, 0.7198], ["O", 0.8405, 0.8497, 0.9078], ["Sc", 0.0164, 0.3568, 0.6938], ["Sc", 0.8623, 0.8425, 0.8118], ["O", 0.8395, 0.1899, 0.6635], ["Zr", 0.8558, 0.8631, 0.6928], ["Sc", 0.675, 0.6827, 0.9342], ["O", 0.1615, 0.3313, 0.6635], ["Sc", 0.343, 0.0181, 0.9317], ["O", 0.3491, 0.6861, 0.9626], ["O", 0.3783, 0.6977, 0.8521], ["O", 0.9838, 0.8093, 0.7204], ["O", 0.4873, 0.4871, 0.6648], ["Sc", 0.356, 0.0037, 0.81], ["O", 0.8645, 0.2223, 0.844], ["O", 0.3256, 0.176, 0.6628], ["Sc", 0.057, 0.6941, 0.8169], ["O", 0.5138, 0.5061, 0.9615], ["Zr", 0.3881, 0.5429, 0.881], ["O", 0.1747, 0.3385, 0.8476], ["Zr", 0.6559, 0.4893, 0.8224], ["O", 0.1943, 0.5364, 0.8992], ["O", 0.8364, 0.1668, 0.9628], ["O", 0.9279, 0.0199, 0.7242], ["O", 0.6671, 0.0116, 0.8968], ["O", 0.0036, 0.9984, 0.9627], ["Sc", 0.3227, 0.0179, 0.6918], ["O", 0.8459, 0.2016, 0.785], ["O", 0.8291, 0.5341, 0.7187], ["O", 0.6522, 0.3233, 0.8439], ["O", 0.8573, 0.6648, 0.8319], ["O", 0.0021, 0.183, 0.8963], ["Sc", 0.5086, 0.7677, 0.6927], ["O", 0.6746, 0.3526, 0.9615], ["Sc", 0.4407, 0.9187, 0.7477], ["Zr", 0.3035, 0.3159, 0.6968], ["O", 0.2597, 0.0806, 0.7805], ["O", 0.8369, 0.3463, 0.8986], ["O", 0.9985, 0.507, 0.9623], ["O", 0.9951, 0.9951, 0.6617], ["O", 0.8408, 0.2383, 0.7217], ["Sc", 0.1813, 0.657, 0.938], ["O", 0.0528, 0.5827, 0.7775], ["O", 0.487, 0.4006, 0.7231], ["O", 0.2066, 0.8605, 0.8413], ["O", 0.1711, 0.8402, 0.9612], ["O", 0.6576, 0.7046, 0.7135], ["Sc", 0.2314, 0.7342, 0.8719], ["O", 0.0165, 0.6685, 0.9126], ["O", 0.2451, 0.131, 0.721], ["O", 0.493, 0.1233, 0.7201], ["Sc", 0.5669, 0.6849, 0.7574], ["Zr", 0.7983, 0.065, 0.7492], ["Sc", 0.6568, 0.5037, 0.6934], ["O", 0.4714, 0.3731, 0.7928], ["Sc", 0.0082, 0.8508, 0.9295], ["O", 0.843, 0.6761, 0.961], ["Zr", 0.0121, 0.3813, 0.8733], ["Sc", 0.1644, 0.1638, 0.8786], ["O", 0.3368, 0.8378, 0.9115], ["Sc", 0.4837, 0.3416, 0.9305], ["Sc", 0.0825, 0.9856, 0.7531]]}, "structure_after_r2scan": {"lattice_angstrom": [[9.228, 5.328, 0.0], [-9.228, 5.328, 0.0], [0.0, 0.0, 43.798]], "sites_fractional": [["Si", 0.0005, 0.5013, 0.6261], ["Si", 0.1652, 0.8331, 0.6249], ["Si", 0.9994, 0.0002, 0.6248], ["Si", 0.1646, 0.3325, 0.6258], ["Si", 0.3341, 0.6676, 0.6266], ["Si", 0.3312, 0.1678, 0.6253], ["Si", 0.4954, 0.4974, 0.6269], ["Si", 0.6688, 0.8359, 0.6251], ["Si", 0.4979, 0.0003, 0.626], ["Si", 0.6647, 0.3324, 0.6276], ["Si", 0.8325, 0.6664, 0.6262], ["Si", 0.8339, 0.1697, 0.6261], ["C", 0.167, 0.6671, 0.6117], ["C", 0.3318, 0.0008, 0.6116], ["C", 0.1656, 0.1672, 0.6111], ["C", 0.3318, 0.4996, 0.612], ["C", 0.5006, 0.8347, 0.6118], ["C", 0.4997, 0.3337, 0.6121], ["C", 0.6646, 0.6651, 0.6124], ["C", 0.8338, 0.0028, 0.6112], ["C", 0.6654, 0.1673, 0.6122], ["C", 0.832, 0.4994, 0.6126], ["C", 0.9983, 0.8321, 0.6112], ["C", 0.0001, 0.3351, 0.6116], ["Si", 0.1667, 0.6664, 0.5684], ["Si", 0.3331, 0.0002, 0.5683], ["Si", 0.1664, 0.1668, 0.5681], ["Si", 0.3331, 0.4998, 0.5686], ["Si", 0.5001, 0.8336, 0.5685], ["Si", 0.5002, 0.3335, 0.5687], ["Si", 0.6659, 0.6658, 0.5687], ["Si", 0.8333, 0.0007, 0.5682], ["Si", 0.6664, 0.1669, 0.5687], ["Si", 0.8328, 0.4996, 0.5688], ["Si", 0.9994, 0.8327, 0.5682], ["Si", 0.0001, 0.3337, 0.5684], ["C", 0.1667, 0.5, 0.554], ["C", 0.3333, 0.8333, 0.554], ["C", 0.1667, 1.0, 0.554], ["C", 0.3333, 0.3333, 0.554], ["C", 0.5, 0.6667, 0.554], ["C", 0.5, 0.1667, 0.554], ["C", 0.6667, 0.5, 0.554], ["C", 0.8333, 0.8333, 0.554], ["C", 0.6667, 1.0, 0.554], ["C", 0.8333, 0.3333, 0.554], ["C", 0.0, 0.6667, 0.554], ["C", 0.0, 0.1667, 0.554], ["Si", 0.1667, 0.5, 0.5107], ["Si", 0.3333, 0.8333, 0.5107], ["Si", 0.1667, 1.0, 0.5107], ["Si", 0.3333, 0.3333, 0.5107], ["Si", 0.5, 0.6667, 0.5107], ["Si", 0.5, 0.1667, 0.5107], ["Si", 0.6667, 0.5, 0.5107], ["Si", 0.8333, 0.8333, 0.5107], ["Si", 0.6667, 1.0, 0.5107], ["Si", 0.8333, 0.3333, 0.5107], ["Si", 0.0, 0.6667, 0.5107], ["Si", 0.0, 0.1667, 0.5107], ["C", 0.1667, 0.6667, 0.4963], ["C", 0.3333, 0.0, 0.4963], ["C", 0.1667, 0.1667, 0.4963], ["C", 0.3333, 0.5, 0.4963], ["C", 0.5, 0.8333, 0.4963], ["C", 0.5, 0.3333, 0.4963], ["C", 0.6667, 0.6667, 0.4963], ["C", 0.8333, 0.0, 0.4963], ["C", 0.6667, 0.1667, 0.4963], ["C", 0.8333, 0.5, 0.4963], ["C", 0.0, 0.8333, 0.4963], ["C", 0.0, 0.3333, 0.4963], ["Si", 0.1667, 0.6667, 0.4532], ["Si", 0.3333, 0.0, 0.4532], ["Si", 0.1667, 0.1667, 0.4532], ["Si", 0.3333, 0.5, 0.4532], ["Si", 0.5, 0.8333, 0.4532], ["Si", 0.5, 0.3333, 0.4532], ["Si", 0.6667, 0.6667, 0.4532], ["Si", 0.8333, 0.0, 0.4532], ["Si", 0.6667, 0.1667, 0.4532], ["Si", 0.8333, 0.5, 0.4532], ["Si", 0.0, 0.8333, 0.4532], ["Si", 0.0, 0.3333, 0.4532], ["C", 1.0, 0.5, 0.439], ["C", 0.1667, 0.8333, 0.439], ["C", 0.0, 0.0, 0.439], ["C", 0.1667, 0.3333, 0.439], ["C", 0.3333, 0.6667, 0.439], ["C", 0.3333, 0.1667, 0.439], ["C", 0.5, 0.5, 0.439], ["C", 0.6667, 0.8333, 0.439], ["C", 0.5, 1.0, 0.439], ["C", 0.6667, 0.3333, 0.439], ["C", 0.8333, 0.6667, 0.439], ["C", 0.8333, 0.1667, 0.439], ["Si", 1.0, 0.5, 0.3957], ["Si", 0.1667, 0.8333, 0.3957], ["Si", 0.0, 0.0, 0.3957], ["Si", 0.1667, 0.3333, 0.3957], ["Si", 0.3333, 0.6667, 0.3957], ["Si", 0.3333, 0.1667, 0.3957], ["Si", 0.5, 0.5, 0.3957], ["Si", 0.6667, 0.8333, 0.3957], ["Si", 0.5, 1.0, 0.3957], ["Si", 0.6667, 0.3333, 0.3957], ["Si", 0.8333, 0.6667, 0.3957], ["Si", 0.8333, 0.1667, 0.3957], ["C", 0.1667, 0.6667, 0.3813], ["C", 0.3333, 0.0, 0.3813], ["C", 0.1667, 0.1667, 0.3813], ["C", 0.3333, 0.5, 0.3813], ["C", 0.5, 0.8333, 0.3813], ["C", 0.5, 0.3333, 0.3813], ["C", 0.6667, 0.6667, 0.3813], ["C", 0.8333, 0.0, 0.3813], ["C", 0.6667, 0.1667, 0.3813], ["C", 0.8333, 0.5, 0.3813], ["C", 0.0, 0.8333, 0.3813], ["C", 0.0, 0.3333, 0.3813], ["H", 0.1667, 0.6667, 0.3569], ["H", 0.3333, 0.0, 0.3569], ["H", 0.1667, 0.1667, 0.3569], ["H", 0.3333, 0.5, 0.3569], ["H", 0.5, 0.8333, 0.3569], ["H", 0.5, 0.3333, 0.3569], ["H", 0.6667, 0.6667, 0.3569], ["H", 0.8333, 0.0, 0.3569], ["H", 0.6667, 0.1667, 0.3569], ["H", 0.8333, 0.5, 0.3569], ["H", 0.0, 0.8333, 0.3569], ["H", 0.0, 0.3333, 0.3569], ["Si", 0.9985, 0.4969, 0.0006], ["Si", 0.1675, 0.8327, 0.9996], ["Si", 0.0006, 0.9973, 0.0004], ["Si", 0.1663, 0.3326, 0.9996], ["Si", 0.3377, 0.6679, 0.0], ["Si", 0.3351, 0.1664, 0.9995], ["Si", 0.5007, 0.4985, 0.9991], ["Si", 0.6665, 0.833, 0.9998], ["Si", 0.4995, 0.9983, 0.9992], ["Si", 0.6664, 0.3331, 0.9993], ["Si", 0.8345, 0.6658, 0.9995], ["Si", 0.8322, 0.1656, 0.9999], ["C", 0.1674, 0.6656, 0.0136], ["C", 0.3333, 0.9989, 0.0138], ["C", 0.1678, 0.1657, 0.0139], ["C", 0.3345, 0.4994, 0.0135], ["C", 0.5018, 0.8343, 0.0145], ["C", 0.5004, 0.3328, 0.014], ["C", 0.6678, 0.6661, 0.0135], ["C", 0.8338, 0.9988, 0.0141], ["C", 0.6654, 0.166, 0.0135], ["C", 0.8331, 0.4994, 0.014], ["C", 0.0006, 0.8312, 0.014], ["C", 0.9996, 0.3324, 0.0145], ["Si", 0.1668, 0.6665, 0.0572], ["Si", 0.3333, 0.9997, 0.0572], ["Si", 0.167, 0.1665, 0.0572], ["Si", 0.3335, 0.4997, 0.057], ["Si", 0.5004, 0.8337, 0.0574], ["Si", 0.4999, 0.3331, 0.0572], ["Si", 0.6668, 0.6665, 0.0571], ["Si", 0.8332, 0.9997, 0.0573], ["Si", 0.6662, 0.1664, 0.057], ["Si", 0.833, 0.4998, 0.0573], ["Si", 0.0, 0.8328, 0.0574], ["Si", 0.9999, 0.3331, 0.0574], ["C", 0.1667, 0.5, 0.0717], ["C", 0.3333, 0.8333, 0.0717], ["C", 0.1667, 1.0, 0.0717], ["C", 0.3333, 0.3333, 0.0717], ["C", 0.5, 0.6667, 0.0717], ["C", 0.5, 0.1667, 0.0717], ["C", 0.6667, 0.5, 0.0717], ["C", 0.8333, 0.8333, 0.0717], ["C", 0.6667, 1.0, 0.0717], ["C", 0.8333, 0.3333, 0.0717], ["C", 0.0, 0.6667, 0.0717], ["C", 0.0, 0.1667, 0.0717], ["Si", 0.1667, 0.5, 0.115], ["Si", 0.3333, 0.8333, 0.115], ["Si", 0.1667, 1.0, 0.115], ["Si", 0.3333, 0.3333, 0.115], ["Si", 0.5, 0.6667, 0.115], ["Si", 0.5, 0.1667, 0.115], ["Si", 0.6667, 0.5, 0.115], ["Si", 0.8333, 0.8333, 0.115], ["Si", 0.6667, 1.0, 0.115], ["Si", 0.8333, 0.3333, 0.115], ["Si", 0.0, 0.6667, 0.115], ["Si", 0.0, 0.1667, 0.115], ["C", 0.1667, 0.6667, 0.1294], ["C", 0.3333, 0.0, 0.1294], ["C", 0.1667, 0.1667, 0.1294], ["C", 0.3333, 0.5, 0.1294], ["C", 0.5, 0.8333, 0.1294], ["C", 0.5, 0.3333, 0.1294], ["C", 0.6667, 0.6667, 0.1294], ["C", 0.8333, 0.0, 0.1294], ["C", 0.6667, 0.1667, 0.1294], ["C", 0.8333, 0.5, 0.1294], ["C", 0.0, 0.8333, 0.1294], ["C", 0.0, 0.3333, 0.1294], ["Si", 0.1667, 0.6667, 0.1725], ["Si", 0.3333, 0.0, 0.1725], ["Si", 0.1667, 0.1667, 0.1725], ["Si", 0.3333, 0.5, 0.1725], ["Si", 0.5, 0.8333, 0.1725], ["Si", 0.5, 0.3333, 0.1725], ["Si", 0.6667, 0.6667, 0.1725], ["Si", 0.8333, 0.0, 0.1725], ["Si", 0.6667, 0.1667, 0.1725], ["Si", 0.8333, 0.5, 0.1725], ["Si", 0.0, 0.8333, 0.1725], ["Si", 0.0, 0.3333, 0.1725], ["C", 1.0, 0.5, 0.1867], ["C", 0.1667, 0.8333, 0.1867], ["C", 0.0, 0.0, 0.1867], ["C", 0.1667, 0.3333, 0.1867], ["C", 0.3333, 0.6667, 0.1867], ["C", 0.3333, 0.1667, 0.1867], ["C", 0.5, 0.5, 0.1867], ["C", 0.6667, 0.8333, 0.1867], ["C", 0.5, 1.0, 0.1867], ["C", 0.6667, 0.3333, 0.1867], ["C", 0.8333, 0.6667, 0.1867], ["C", 0.8333, 0.1667, 0.1867], ["Si", 1.0, 0.5, 0.2299], ["Si", 0.1667, 0.8333, 0.2299], ["Si", 0.0, 0.0, 0.2299], ["Si", 0.1667, 0.3333, 0.2299], ["Si", 0.3333, 0.6667, 0.2299], ["Si", 0.3333, 0.1667, 0.2299], ["Si", 0.5, 0.5, 0.2299], ["Si", 0.6667, 0.8333, 0.2299], ["Si", 0.5, 1.0, 0.2299], ["Si", 0.6667, 0.3333, 0.2299], ["Si", 0.8333, 0.6667, 0.2299], ["Si", 0.8333, 0.1667, 0.2299], ["C", 0.1667, 0.6667, 0.2443], ["C", 0.3333, 0.0, 0.2443], ["C", 0.1667, 0.1667, 0.2443], ["C", 0.3333, 0.5, 0.2443], ["C", 0.5, 0.8333, 0.2443], ["C", 0.5, 0.3333, 0.2443], ["C", 0.6667, 0.6667, 0.2443], ["C", 0.8333, 0.0, 0.2443], ["C", 0.6667, 0.1667, 0.2443], ["C", 0.8333, 0.5, 0.2443], ["C", 0.0, 0.8333, 0.2443], ["C", 0.0, 0.3333, 0.2443], ["H", 0.1667, 0.6667, 0.2688], ["H", 0.3333, 0.0, 0.2688], ["H", 0.1667, 0.1667, 0.2688], ["H", 0.3333, 0.5, 0.2688], ["H", 0.5, 0.8333, 0.2688], ["H", 0.5, 0.3333, 0.2688], ["H", 0.6667, 0.6667, 0.2688], ["H", 0.8333, 0.0, 0.2688], ["H", 0.6667, 0.1667, 0.2688], ["H", 0.8333, 0.5, 0.2688], ["H", 0.0, 0.8333, 0.2688], ["H", 0.0, 0.3333, 0.2688], ["Zr", 0.9912, 0.1743, 0.813], ["Sc", 0.9935, 0.16, 0.9424], ["O", 0.661, 0.3318, 0.6657], ["O", 0.4939, 0.1653, 0.907], ["O", 0.6576, 0.826, 0.9621], ["O", 0.7025, 0.8425, 0.8361], ["O", 0.9396, 0.0054, 0.7827], ["O", 0.3442, 0.6732, 0.6636], ["Zr", 0.0596, 0.6778, 0.697], ["O", 0.4915, 0.4976, 0.8455], ["O", 0.9954, 0.0209, 0.8443], ["Sc", 0.6324, 0.1554, 0.878], ["O", 0.3959, 0.5906, 0.7882], ["Sc", 0.6635, 0.1472, 0.6927], ["O", 0.6209, 0.8674, 0.7729], ["O", 0.1671, 0.0034, 0.9073], ["Sc", 0.8055, 0.9562, 0.875], ["O", 0.9994, 0.784, 0.7822], ["O", 0.393, 0.6741, 0.7334], ["O", 0.5353, 0.0116, 0.8346], ["O", 0.3478, 0.1669, 0.9618], ["O", 0.341, 0.815, 0.7885], ["Sc", 0.3329, 0.4125, 0.8116], ["O", 0.7406, 0.4004, 0.7878], ["O", 0.0534, 0.5386, 0.8491], ["O", 0.6151, 0.9504, 0.7166], ["O", 0.4902, 0.9888, 0.9616], ["Sc", 0.4284, 0.2094, 0.7552], ["O", 0.1648, 0.833, 0.6626], ["O", 0.4918, 0.0047, 0.6637], ["Sc", 0.5081, 0.809, 0.8179], ["O", 0.5148, 0.6776, 0.9089], ["O", 0.0859, 0.5322, 0.72], ["O", 0.6676, 0.4985, 0.9125], ["O", 0.006, 0.506, 0.6639], ["O", 0.1811, 0.3607, 0.7236], ["O", 0.1456, 0.3373, 0.7866], ["O", 0.155, 0.3231, 0.9625], ["Zr", 0.8284, 0.4739, 0.9298], ["Zr", 0.8632, 0.5753, 0.7625], ["Sc", 0.6856, 0.1991, 0.808], ["O", 0.8328, 0.6679, 0.6646], ["O", 0.3324, 0.3289, 0.8995], ["Zr", 0.1987, 0.5174, 0.7566], ["O", 0.6804, 0.8388, 0.6627], ["Sc", 0.5278, 0.8611, 0.9311], ["O", 0.7121, 0.6389, 0.7816], ["O", 0.5219, 0.0999, 0.7776], ["O", 0.2553, 0.8337, 0.7192], ["O", 0.8347, 0.8371, 0.9077], ["Sc", 0.0124, 0.3458, 0.6937], ["Sc", 0.8557, 0.8215, 0.8117], ["O", 0.838, 0.1847, 0.6634], ["Zr", 0.8553, 0.8533, 0.692], ["Sc", 0.6697, 0.6718, 0.9343], ["O", 0.1609, 0.3261, 0.6637], ["Sc", 0.3376, 0.0066, 0.9323], ["O", 0.3446, 0.6792, 0.9627], ["O", 0.3696, 0.6781, 0.8518], ["O", 0.9882, 0.8035, 0.7186], ["O", 0.4861, 0.4852, 0.6651], ["Sc", 0.3492, 0.9806, 0.8092], ["O", 0.857, 0.1998, 0.8449], ["O", 0.3248, 0.1701, 0.663], ["Sc", 0.0499, 0.673, 0.8168], ["O", 0.5102, 0.4975, 0.9616], ["Zr", 0.3807, 0.526, 0.8811], ["O", 0.1692, 0.3216, 0.8481], ["Zr", 0.6472, 0.4681, 0.8226], ["O", 0.1868, 0.5207, 0.8995], ["O", 0.8354, 0.1626, 0.9629], ["O", 0.9239, 0.0054, 0.7245], ["O", 0.659, 0.9941, 0.8969], ["O", 0.0003, 0.9921, 0.9627], ["Sc", 0.3212, 0.0086, 0.6913], ["O", 0.8373, 0.1788, 0.7858], ["O", 0.8266, 0.5241, 0.7189], ["O", 0.6419, 0.3006, 0.844], ["O", 0.8513, 0.6431, 0.8316], ["O", 0.9964, 0.1681, 0.8965], ["Sc", 0.5059, 0.7498, 0.6926], ["O", 0.671, 0.3449, 0.9617], ["Sc", 0.4371, 0.9022, 0.7472], ["Zr", 0.3009, 0.3054, 0.6966], ["O", 0.2544, 0.059, 0.78], ["O", 0.8314, 0.3321, 0.899], ["O", 0.9939, 0.4994, 0.9625], ["O", 0.9938, 0.991, 0.6618], ["O", 0.8371, 0.2235, 0.7221], ["Sc", 0.1755, 0.6448, 0.938], ["O", 0.0437, 0.5574, 0.778], ["O", 0.4847, 0.3881, 0.7231], ["O", 0.1999, 0.8402, 0.8407], ["O", 0.1668, 0.832, 0.9613], ["O", 0.6574, 0.693, 0.7135], ["Sc", 0.2244, 0.7172, 0.8719], ["O", 0.0113, 0.657, 0.9127], ["O", 0.2428, 0.1192, 0.7211], ["O", 0.4911, 0.1125, 0.72], ["Sc", 0.5625, 0.6655, 0.7572], ["Zr", 0.7927, 0.0478, 0.7491], ["Sc", 0.6551, 0.4941, 0.6931], ["O", 0.4618, 0.3491, 0.7936], ["Sc", 0.0028, 0.84, 0.9298], ["O", 0.8391, 0.6683, 0.961], ["Zr", 0.0049, 0.363, 0.8735], ["Sc", 0.1581, 0.1482, 0.8786], ["O", 0.3295, 0.8249, 0.9115], ["Sc", 0.4797, 0.3309, 0.931], ["Sc", 0.0768, 0.9677, 0.7527]]}, "definitions": "The barrier for holes is the channel's valence edge less the insulator's, and that for electrons is the insulator's conduction edge less the channel's. By our own rule, the glass's valence edge passes over one filled level for every 20 anions, which in oxides usually puts it 0.2 to 0.7 eV under the highest, and with nitrogen can put it further. Its conduction edge passes over up to as many empty levels that are spread over fewer than ten atoms.", "run_times": ["r²SCAN and HSE06 on the channel's crystal (8 atoms): 8 s on 16 vCPUs (Intel Xeon).", "melt, quench and vibrations of the glass with PET-MAD, 6 runs (106 atoms): 1,448 to 1,593 s each on 4 vCPUs (AMD EPYC, Intel Xeon).", "r²SCAN relaxation of the glass in the DFT code, 6 runs (106 atoms): 140 to 406 s each on 16 vCPUs (AMD EPYC, Intel Xeon).", "levels of the glass in the DFT code, once with HSE06 and twice with dielectric-dependent PBE0, 6 runs (106 atoms): 230 to 471 s each on 16 vCPUs (AMD EPYC, Intel Xeon).", "melt and quench of the insulator on the channel with PET-MAD, 10 runs (278 atoms): 584 to 1,831 s each on 16 vCPUs (AMD EPYC, Intel Xeon).", "r²SCAN relaxation of the stack in the DFT code, 10 runs (374 atoms): 157 to 409 s each on 16 vCPUs (AMD EPYC)."]}